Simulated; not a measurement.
{"subject": "Diffusion of one Mn adatom on bare tetragonal W₂N(001), of the β-Mo₂N type", "series": ["Adatoms on bare tetragonal W₂N(001), of the β-Mo₂N type, in which the adatom changes", "Mn adatoms on bare faces of compounds and semiconductors, in which the substrate changes"], "substrate": "The cell has W₆₄N₃₂ and one adatom, in 12.10 × 12.10 Å at 90°, and is 21.8 Å high. The slab was cut from the bulk crystal, with 4 atomic layers. The lowest 2 are held at the bulk's places. The best arrangements from annealing with the learned potential PET-MAD-S were at most 0.01 eV lower in DFT. Its lattice constants are r²SCAN+rVV10's. This ordered crystal is a model of the cubic phase, whose N atoms are disordered. So a structure in which the slab's atoms have moved far can count some of that gain as binding. The clean slab was relaxed in each semilocal method, also from one random shake, which found nothing lower by over 0.02 eV.", "method": {"rev-vdW-DF2": "Plane-wave PAW in the DFT code, with a cutoff of 510 eV (the middle of a smooth one), 3 × 3 k-points centred on Γ, Gaussian smearing of 0.15 eV extrapolated to zero, and a dipole correction. Spin is collinear, with a free moment. Each site and saddle is converged to 0.03 eV/Å on DFT's own forces, and each saddle's DFT curvature along its path is negative or nearly zero, unless a doubt says otherwise. Forces had an SCF tolerance of 1e-6 eV an atom, which is looser than the default. Each energy had the default, and the program's search for lower electronic states. In a magnetic slab that search keeps the order of the slab's moments.", "r²SCAN+rVV10": "Converged in the same way in the same cell, with a cutoff of 510 eV. Its points began at rev-vdW-DF2's, and it had no search of its own for other sites or paths.", "RPBE": "Converged in the same way in the same cell, with a cutoff of 510 eV. Its points began at rev-vdW-DF2's, and it had no search of its own for other sites or paths.", "search": "The learned potential PET-OMat-S v1.0.0, corrected to this case's 36 rev-vdW-DF2 points, proposed the structures. From 9 unlike places it found 2 sites and traced 2 paths between sites. Exchange with the surface's atoms isn't covered. Every energy here is DFT's, but which sites a saddle joins, and the stability of each point in other directions, rest on that corrected potential.", "left_out": "The energies have no zero-point or thermal part, and no spin–orbit coupling. The cell is neutral, and the surface has no defects but those named."}, "known_errors": ["Against 87 measured barriers on flat faces, mostly of metals, r²SCAN+rVV10's median error is 26% (0.08 eV), more often too high than too low, which misses our mark of 20%. Between cases that share an adatom or a substrate and differ by over 0.1 eV, it has the right order in 169 of 186 pairs, with a mean error of 47% of the mean difference. The measurements have errors too, and those of different laboratories sometimes differ severalfold. Only 9 of them aren't on metals (Ge(001), Si(001), TiO2(110), graphene), and there the median error is 31% (0.09 eV), or 26% in PBEsol.", "Against 26 measured adsorption energies of metal atoms, nearly all on metals, r²SCAN+rVV10's median error is 26% (0.53 eV; always guessing the measured median gives 15%), and it binds too strongly in 21. That misses our mark of 10%.", "A harder search from other starts, begun on another potential, was made for 19 random cases of this sort (4 slower ones, on the less symmetric faces above all, had not ended, and may do worse). It changed 1 of 18 barriers by over 0.03 eV (+0.12 eV), and 3 more had a value in only one of the searches. Rearranged structures are only met by chance, and it met one over 0.1 eV below the usual search's lowest in 4 of those cases. In one its lowest site was 0.1 eV (3%) lower.", "Thicker or wider slabs of this sort weren't tried with an adatom."], "meanings": "An adsorption energy is from the clean slab and the free atom, and is negative where the atom binds. A barrier for hopping is the highest saddle on the lowest route that was found from the adatom's lowest site to a copy of it, less that site's energy. A structure counts as rearranged, and not as a site, if an atom of the slab has left its place, or if the adatom lies over 2 Å below where it would touch the slab from above (by covalent radii).", "doubts": ["Some of these results are doubtful; see the notes after them."], "energies_eV": {"barrier for hopping, in the easiest direction": {"rev-vdW-DF2": 0.671, "r²SCAN+rVV10": 0.551, "RPBE": 0.565}, "adsorption energy": {"rev-vdW-DF2": -3.255, "r²SCAN+rVV10": -3.255, "RPBE": -2.658}, "adsorption energy in the rearranged structure": {"rev-vdW-DF2": -3.888}}, "agreement_between_methods": ["The barrier for hopping spans 0.120 eV among these 3 methods, or 20% of their mean size.", "The adsorption energy spans 0.597 eV among these 3 methods, or 20% of their mean size.", "They agree on the sign of each energy that more than one of them gives."], "rates_per_second": {"about": "At 25, 100, 250 and 400 °C, for crossing one copy of that saddle from the site that its barrier counts from, by transition-state theory with no tunnelling or recrossing. Every method takes rev-vdW-DF2's prefactors, which treat the adatom alone, on a held slab, as a quantum harmonic oscillator. The prefactors haven't been checked against measurements, and an error of 0.1 eV in a barrier changes a rate 49-fold at 25 °C and 5.6-fold at 400 °C.", "hopping, in the easiest direction": {"prefactor": "3.5e12, 3.5e12, 3.5e12, 3.5e12 (from vibrations of 3.3, 4.2 and 4.4 THz at the site, and 3.5 and 5.0 THz across the saddle)", "rev-vdW-DF2": "1.6e1, 3.0e3, 1.2e6, 3.3e7", "r²SCAN+rVV10": "1.7e3, 1.3e5, 1.7e7, 2.6e8", "RPBE": "1.0e3, 8.2e4, 1.3e7, 2.1e8", "fastest_over_slowest": "1.1e2, 42, 14, 7.9"}}, "routes_in_rev-vdW-DF2": {"barrier for hopping, in the easiest direction": "Routes of this height span the whole plane. On the corrected potential one of them has 2 moves, of 2.9 and 2.9 Å, and advances by (-3.0, -3.0) Å."}, "sites_and_saddles_in_rev-vdW-DF2": {"lowest site": {"nearest_neighbours_A": "2 W at 2.64, 2 W at 2.68", "height_over_the_clean_slab's_outermost_atom_A": 1.33, "most_displaced_atom_of_the_slab": "N, by 0.07 Å", "adatom's_Bader_charge_e": 0.11, "adatom's_Hirshfeld_moment_muB": 3.63, "cell's_moment_muB": 3.38, "change_in_the_work_function_eV": 0.01, "atoms_around_the_adatom_A": "Mn 0.00 0.00 0.00; W -1.50 1.50 -1.56; W 1.50 -1.50 -1.56; W 1.50 1.50 -1.64; W -1.50 -1.50 -1.64; W 0.00 0.00 -3.35; N 0.01 -3.07 -1.38; N -3.07 0.01 -1.39; N -0.01 3.07 -1.39; N 3.07 -0.01 -1.38"}, "saddle of the hop": {"energy_over_the_lowest_site_eV": 0.671, "nearest_neighbours_A": "1 N at 2.43, 1 W at 2.56, 1 W at 2.61", "height_over_the_clean_slab's_outermost_atom_A": 1.8, "most_displaced_atom_of_the_slab": "N, by 0.14 Å", "adatom's_Bader_charge_e": 0.21, "adatom's_Hirshfeld_moment_muB": 4.13, "cell's_moment_muB": 3.81, "change_in_the_work_function_eV": -0.12, "adatom's_rough_share_of_the_motion_along_the_path": 0.97, "atoms_around_the_adatom_A": "Mn 0.00 0.00 0.00; N 0.10 -1.48 -1.93; W -1.40 0.09 -2.14; W 1.65 0.16 -2.01; N -2.96 1.60 -1.84; W -1.48 -2.99 -2.05; N 3.15 1.62 -1.78; W -1.41 3.09 -2.06; W 1.60 -2.94 -2.15; W 1.60 3.11 -2.15; W 0.11 1.60 -3.82"}, "other site 1": {"energy_over_the_lowest_site_eV": 0.557, "nearest_neighbours_A": "1 N at 1.99, 1 W at 2.70, 2 W at 2.92, 1 W at 3.14", "height_over_the_clean_slab's_outermost_atom_A": 1.65, "most_displaced_atom_of_the_slab": "N, by 0.32 Å", "adatom's_Bader_charge_e": 0.31, "adatom's_Hirshfeld_moment_muB": 4.14, "cell's_moment_muB": 3.96, "change_in_the_work_function_eV": 0.01, "atoms_around_the_adatom_A": "Mn 0.00 0.00 0.00; N 0.23 -0.23 -1.97; W -1.29 1.29 -1.99; W 1.78 1.37 -1.86; W -1.38 -1.78 -1.86; W 1.71 -1.71 -2.00; W 0.20 -0.20 -4.01"}, "rearranged structure": {"energy_over_the_lowest_site_eV": -0.634, "nearest_neighbours_A": "1 N at 1.81, 1 W at 2.36, 1 W at 2.45, 1 W at 2.82", "height_over_the_clean_slab's_outermost_atom_A": 1.09, "most_displaced_atom_of_the_slab": "N, by 1.75 Å, with its neighbours 1 Mn at 1.81, 2 W at 1.98 Å", "adatom's_Bader_charge_e": 0.21, "adatom's_Hirshfeld_moment_muB": 2.07, "cell's_moment_muB": 1.75, "change_in_the_work_function_eV": 0.1, "atoms_around_the_adatom_A": "Mn 0.00 0.00 0.00; N 1.81 -0.05 -0.03; W -1.13 1.47 -1.47; W -1.23 -1.65 -1.32; W 2.04 1.47 -1.28; W 1.99 -1.48 -1.38; W 0.45 -0.05 -3.21; N -1.07 -1.54 -3.37; W -2.62 -0.08 -3.12; N -2.63 3.00 -1.11; N 1.94 1.47 -3.36"}}, "clean_surface": {"work_function_eV": {"rev-vdW-DF2": 4.22, "r²SCAN+rVV10": 3.87, "RPBE": 3.7}, "top_layer's_d_band_centre_from_the_Fermi_level_eV": {"rev-vdW-DF2": {"W": -0.22}}, "largest_Hirshfeld_moment_of_an_atom_muB": {"rev-vdW-DF2": 0.0, "r²SCAN+rVV10": 0.42, "RPBE": 0.0}}, "free_atom": {"moment_muB": {"rev-vdW-DF2": 5.0, "r²SCAN+rVV10": 5.0, "RPBE": 5.0}}, "notes_on_the_results": {"doubts": ["In r²SCAN+rVV10 another search's lowest site relaxed into a rearranged structure, 0.56 eV under its own. So its barriers are those of a metastable adatom.", "In RPBE another search's lowest site relaxed into a rearranged structure, 0.75 eV under its own. So its barriers are those of a metastable adatom.", "The search met a structure in which the atom has gone beneath the surface, or displaced or reacted with its atoms, and which is 0.63 eV lower in rev-vdW-DF2. So any barriers are those of a metastable adatom, and the barrier to that structure, which wasn't calculated, may be lower.", "The clean slab is magnetic in r²SCAN+rVV10 (up to 0.42 μB on an atom), but not in rev-vdW-DF2 and RPBE. That magnetism may be an error of the functional, which its values then carry."]}, "run_times": ["r²SCAN+rVV10 relaxation of a clean slab (96 atoms): 4,241 s on 16 vCPUs (AMD EPYC).", "rev-vdW-DF2 relaxation of a clean slab, 2 runs (96 atoms): 83 to 609 s each on 16 vCPUs (AMD EPYC).", "search for sites and paths on the learned potential PET-OMat-S v1.0.0 (97 atoms): 130 s on 8 vCPUs (AMD EPYC).", "rev-vdW-DF2 single points that steer the search in the DFT code, 8 runs (97 atoms): 127 to 456 s each on 16 vCPUs (AMD EPYC, Intel Xeon, Intel Xeon 6975P-C).", "search for sites and paths on the learned potential PET-OMat-S v1.0.0, corrected to the DFT points so far, 4 runs (97 atoms): 135 to 239 s each on 8 vCPUs (AMD EPYC).", "rev-vdW-DF2 points that settle a minimum, and its search for lower states, in the DFT code, 3 runs (97 atoms): 905 to 1,926 s each on 16 vCPUs (AMD EPYC, Intel Xeon).", "rev-vdW-DF2 points that settle a saddle, and its search for lower states, in the DFT code, 2 runs (97 atoms): 1,160 to 1,517 s each on 16 vCPUs (Intel Xeon).", "rev-vdW-DF2 single point of a clean slab, with the search for lower states, in the DFT code (96 atoms): 494 s on 16 vCPUs (AMD EPYC).", "rev-vdW-DF2 states of a free atom in the DFT code (1 atoms): 78 s on 8 vCPUs (Intel Xeon).", "rev-vdW-DF2 single points for the adatom's vibrations in the DFT code, 2 runs (97 atoms): 810 to 905 s each on 16 vCPUs (AMD EPYC, Intel Xeon).", "r²SCAN+rVV10 single point of a clean slab, with the search for lower states, in the DFT code (96 atoms): 2,862 s on 16 vCPUs (AMD EPYC).", "r²SCAN+rVV10 states of a free atom in the DFT code (1 atoms): 39 s on 8 vCPUs (AMD EPYC).", "r²SCAN+rVV10 points that settle a minimum, and its search for lower states, in the DFT code (97 atoms): 1,794 s on 32 vCPUs (AMD EPYC 9755).", "r²SCAN+rVV10 points that settle a saddle, and its search for lower states, in the DFT code, 2 runs (97 atoms): 2,827 to 3,699 s each on 32 vCPUs (AMD EPYC 9755).", "RPBE relaxation of a clean slab, 2 runs (96 atoms): 103 to 472 s each on 16 vCPUs (AMD EPYC).", "RPBE single point of a clean slab, with the search for lower states, in the DFT code (96 atoms): 574 s on 16 vCPUs (AMD EPYC).", "RPBE states of a free atom in the DFT code (1 atoms): 37 s on 8 vCPUs (Intel Xeon).", "RPBE points that settle a minimum, and its search for lower states, in the DFT code (97 atoms): 874 s on 16 vCPUs (AMD EPYC).", "RPBE points that settle a saddle, and its search for lower states, in the DFT code, 2 runs (97 atoms): 2,054 to 3,422 s each on 16 vCPUs (AMD EPYC 9755, Intel Xeon Platinum 8259CL).", "r²SCAN+rVV10 points that settle a minimum, and its search for lower states, in the DFT code (97 atoms): 162 s on one H100.", "RPBE points that settle a minimum, and its search for lower states, in the DFT code (97 atoms): 72 s on one H100."]}